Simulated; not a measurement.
{"formula": "FeGa2(PO4)3", "space_group": "C2", "property": "refractive index and optical absorption", "method": {"name": "r²SCAN+U by independent particles, moved to HSE06's gap, without excitons, local fields, phonons or spin–orbit coupling", "program": "dft", "known_error": "We have no test on magnets, and in our tests on 54 other crystals with direct gaps over 1.2 eV, it missed the refractive index measured below the gap by 3% on average."}, "notes": ["In a magnet one shift for all transitions is crude, and those within an ion's own shell, which colour many such crystals, are missing.", "The onsets share the error of HSE06's gap. In our tests on 44 magnetic insulators of 3d metals, HSE06 missed the measured gap, mostly an edge of absorption, by 0.7 eV on average, and was usually too wide.", "The remaining notes are on the crystal's structure and ground state.", "In our tests on oxides, the gap in r²SCAN with a U missed measured ones by 0.5 eV on average, and was about as often too wide as too narrow.", "r²SCAN+U can choose the wrong magnetic order, or give one to a crystal that really has none."], "values": {"refractive_index_at_long_wavelengths": 1.63, "electronic_permittivity": 2.66, "refractive_index_at_589_nm": 1.65, "refractive_index_at_589_nm_by_polarisation": {"along b": 1.63, "at 37° from a": 1.66, "at 37° from c": 1.67}, "birefringence_at_long_wavelengths": 0.037, "birefringence_at_589_nm": 0.043, "abbe_number": 40, "onset_of_direct_absorption_at_1_per_μm_eV": 4.52, "onset_above_band_gap_eV": 0.0, "onset_of_direct_absorption_at_10_per_μm_eV": 4.76, "direct_absorption_at_589_nm_per_μm": 0, "efficiency_of_an_ideal_solar_cell_0.5_μm_thick_by_direct_absorption_percent": 0.0}, "structure": {"cell": {"a": 8.647, "b": 4.902, "c": 11.158, "beta": 90.45}, "sites": [["Fe", "2a", 0, -0.0052, 0], ["Ga", "4c", 0.2304, 0.3174, 0.6643], ["P", "2b", 0, 0.0014, 0.5], ["P", "4c", 0.2273, 0.3177, 0.1705], ["O", "4c", 0.0491, 0.1829, 0.6058], ["O", "4c", 0.0701, 0.2051, 0.13], ["O", "4c", 0.1328, 0.816, 0.4596], ["O", "4c", 0.1599, 0.7906, 0.9345], ["O", "4c", 0.2081, 0.6635, 0.7203], ["O", "4c", 0.2055, 0.6178, 0.2061]], "relaxed_in": "r²SCAN+U (U = 2.5 eV on Fe)", "starting_structure": "a calculated one from the Materials Project"}, "ground_state": {"method": "r²SCAN+U", "program": "dft", "energy_above_hull_meV_per_atom": 6, "magnetic_order": "antiferromagnetic"}, "notes_on_the_results": {"notes": ["Every transition is moved up by 1.21 eV, which makes the least direct gap 4.52 eV, as in HSE06. That is also its band gap.", "The transition across r²SCAN+U's least direct gap is weak: its Kane energy 2|p|²/m is 0.03 eV, as a mean over polarisations. No transition at that point up to 3.0 eV higher has a mean Kane energy of 1 eV.", "Some polarisation reaches 1 per μm at 4.52 eV, and at 4.63 eV all of them do, a spread of 0.11 eV. The first polarisation lies at 23° from a and the last along b, 90° apart. In between, the strongest absorption falls back to 0.82 per μm, at 4.59 eV.", "Up to 12 eV, the mean ε₂, smoothed by 0.1 eV, has peaks of 1.1 at 5.3 eV and 1.5 at 8.9 eV."]}, "run_times": {"this_property": ["HSE06 single point with band energies (36 atoms, 15 k-points, bands at 6 k-points, spin-polarised): 2.4 min on 16 vCPUs (AMD EPYC).", "r²SCAN+U single point with independent-particle optics (36 atoms, 100 k-points, 243 bands, k·p interpolation between the k-points, spin-polarised): 3.3 min on 16 vCPUs (AMD EPYC).", "r²SCAN+U single point with independent-particle optics (36 atoms, 100 k-points, 1 k-point for the optics, 65 empty bands, spin-polarised): 65 s on 16 vCPUs (AMD EPYC).", "Together these used 1.8 vCPU-hours."]}}